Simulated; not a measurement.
{"step": "chain-C6* → CCCCC* + C*", "abbreviations": {"chain-C6": "a chain of bare carbon atoms, C6"}, "face": "Rh(111)", "about": "Part of a survey of atoms and small clusters of C, B, Si and P, some with N or O, which a precursor or co-reactant might leave in the thermal atomic layer deposition of Rh on itself. The slab was cut from the crystal at rev-vdW-DF2's lattice (a = 3.811 Å), and is 6.6 Å thick, with its lowest 50% of atoms held. In rev-vdW-DF2's tests of this slab with Cl, CO and an adatom, a finer k-mesh than the energies' moved an energy of adsorption by up to 0.01 eV (0.6%), a wider cell (where the site was the same) by 0.04 eV (2.1%), and more held layers by 0.06 eV (3.0%), where the percentages are of those energies' mean size. The clean slab has no moment in rev-vdW-DF2, but r²SCAN+rVV10 has a magnetic state that is 3 meV an atom lower, which isn't used.", "method": "Plane-wave PAW DFT in our DFT code. rev-vdW-DF2 made the structures and vibrations, from starts that learned potentials proposed, and r²SCAN+rVV10, optB88-vdW and RPBE are single points on those structures. optB88-vdW is close kin to rev-vdW-DF2, so their agreement shows little, and RPBE has no dispersion, so it binds large fragments too weakly. A star marks what is adsorbed. Each fragment is alone in its cell on a clean face, where a film that grows is crowded and rough. Energies are electronic, with no zero-point energy unless they say so. The slab is Rh64, with its lowest 32 atoms held, in a cell of 1.01 nm² by 22.5 Å, with a dipole correction. Its k-mesh is 2×2 shifted for structures and 3×3 shifted for energies, which are extrapolated from a Gaussian smearing of 0.2 eV. Each energy had a search for lower electronic states. rev-vdW-DF2's also tested for a magnet, and the other methods have spin only where it found one. Wavenumbers are with the slab held still, so by the reduced mass the stretch of a bond to one of its atoms is too low, by up to about half where that atom is much the lighter. Reactants and products are each at their lowest found, and apart, from runs that aren't among those timed here. Atoms count as bonded within 1.22 times the sum of their covalent radii plus 0.1 Å, and hollows of different stacking aren't told apart.", "search": "The learned potential PET-MAD began 18 scans and 40 guesses with the bonds half made, and refined the lowest, which it also tried at 24 other places. Another learned potential climbed from 32 copies of the lowest tops. DFT tried 4 of the lowest paths, and a lower one may exist. Moves between sites and conformers are taken to be faster than the step. One calculator jumped between all these structures, which is the likely cause of any warning on its trajectory's energy.", "known_errors": ["Against 15 barriers of small molecules on Ru, Rh, Ir and NiAl, derived from measurements (three are those of functionals that match molecular beams, one of them RPBE), the mean absolute error was 0.41 eV (46% of the mean size) in rev-vdW-DF2, 0.50 (55%) in r²SCAN+rVV10, 0.35 (39%) in optB88-vdW and 0.16 (18%) in RPBE. On average rev-vdW-DF2 put the 7 from the gas 0.56 eV (77%) too low, the 5 splittings on the surface 0.29 eV (31%) too low and the 3 recombinations 0.28 eV (22%) too high. In rev-vdW-DF2, 29 differences between them of over 0.2 eV (0.87 on average) were 58% off, and 86% had the right sign. So rev-vdW-DF2 missed our pass mark (0.2 eV and 25%, with differences under 50% off and 85% right in sign). RPBE met it. Trends between faces are barely tested. No measured case had a halogen, a precursor or a large ligand, or was on Mo or a silicide.", "No measured case had B, Si, P, a bare cluster or a C–C scission, and the error in an energy of formation grows with each atom.", "A random 162 steps were searched again on PET-MAD alone, about three times as hard and from another seed. In rev-vdW-DF2 its top was over 0.1 eV lower (about 14% of a typical barrier) in 24, and that much higher in 11. Only 10 of the lower ones were converged saddles that lead to the products, and those were at most 0.5 eV lower.", "As a test of the program alone, VASP made r²SCAN+rVV10 single points on the same structures for 1099 steps of smaller fragments without spin. Its barriers differed from our DFT code's by a mean 0.004 eV (0.6% of their mean size), and by at most 0.03."], "outcome": "The top is a saddle that was converged on DFT's forces, with a negative curvature along its mode. DFT relaxations from its two sides gave the structures before and after it. Those could stop at 0.05 eV/Å, so either may be a shelf and no true minimum.", "top_above_the_reactants_eV": {"rev-vdW-DF2": 1.2, "r²SCAN+rVV10": 1.16, "optB88-vdW": 1.32, "RPBE": 1.29, "range": "0.16 eV, 13% of their mean size (0.16 eV without RPBE)"}, "reaction_energy_eV": {"rev-vdW-DF2": -0.18, "r²SCAN+rVV10": -0.34, "optB88-vdW": -0.08, "RPBE": -0.08, "range": "0.26 eV, 153% of their mean size (0.26 eV without RPBE)", "signs": "agree"}, "rates": {"about": "By transition-state theory, at kT/h over the highest in free energy of the top and the two sides, with no tunnelling, diffusion or count of equivalent paths. Where two fragments meet, a constant is per site, and is to be multiplied by both coverages. The adsorbate's atoms vibrate harmonically on a rigid slab, with imaginary modes and those under 50 cm⁻¹ raised to that, which understates the entropy of what is loosely bound.", "°C": [200, 300, 400], "forward": {"rev-vdW-DF2_zero_point_change_to_the_top_eV": -0.04, "rev-vdW-DF2_prefactor_over_the_top_at_300_°C_per_s": "1.2e+12", "log10_rate_constant_per_s": {"rev-vdW-DF2": [-0.3, 1.9, 3.4], "r²SCAN+rVV10": [0.2, 2.2, 3.7], "optB88-vdW": [-1.5, 0.9, 2.5], "RPBE": [-1.2, 1.1, 2.8], "range": [1.7, 1.3, 1.2], "range_without_RPBE": [1.7, 1.3, 1.2]}}, "backward": {"rev-vdW-DF2_zero_point_change_to_the_top_eV": -0.02, "rev-vdW-DF2_prefactor_over_the_top_at_300_°C_per_s": "4.7e+12", "log10_rate_constant_per_s": {"rev-vdW-DF2": [-2.0, 0.6, 2.4], "r²SCAN+rVV10": [-3.2, -0.4, 1.6], "optB88-vdW": [-2.1, 0.5, 2.3], "RPBE": [-1.8, 0.8, 2.6], "range": [1.4, 1.2, 1.0], "range_without_RPBE": [1.2, 1.0, 0.8]}}}, "in_rev-vdW-DF2": {"apart": {"chain-C6*": "C to 3 Rh (×2); C to 2 Rh (×2); C to 1 Rh (×2)", "C*": "C to 3 Rh", "CCCCC*": "C to 3 Rh (×2); C to 1 Rh (×3)"}, "along_the_path": {"before": {"eV_against_the_top_on_the_structures_mesh": -0.68, "parting_C5–C6_Å": 1.44, "bonded": "C to 3 Rh (×2); C to 2 Rh (×4)"}, "top": {"eV_against_the_top_on_the_structures_mesh": 0.0, "parting_C5–C6_Å": 2.05, "bonded": "C to 3 Rh (×2); C to 2 Rh (×4)"}, "after": {"eV_against_the_top_on_the_structures_mesh": -0.62, "parting_C5–C6_Å": 3.12, "bonded": "C to 3 Rh (×3); C to 2 Rh (×3)"}}, "at_the_top": {"bonds_to_the_slab_Å": {"C1–Rh(s)": [1.89, 2.12, 2.28], "C2–Rh(s)": [2.17, 2.23], "C3–Rh(s)": [2.13, 2.16], "C4–Rh(s)": [2.18, 2.18], "C5–Rh(s)": [1.99, 2.2], "C6–Rh(s)": [1.89, 1.94, 1.98]}, "own_bonds_Å": {"C1–C2": 1.34, "C2–C3": 1.37, "C3–C4": 1.35, "C4–C5": 1.37}, "bader_charge_e": -1.17, "bader_charges_e": {"C1": -0.22, "C2": -0.15, "C3": -0.15, "C4": -0.23, "C5": -0.07, "C6": -0.35}, "work_function_eV": {"clean": 5.43, "with_it": 5.38}, "d_band_centre_of_the_bonded_atoms_when_clean_eV": -1.77, "largest_move_of_a_slab_atom_Å": 0.18, "wavenumbers_cm-1": "373i 200 224 253 280 286 323 347 372 385 450 475 483 559 726 1197 1511 1722", "structure_Å": "C1 0.00 0.00 1.42; C2 -1.05 -0.73 1.82; C3 -1.62 -1.97 1.70; C4 -2.37 -3.09 1.74; C5 -3.00 -4.30 1.65; C6 -1.67 -5.77 1.14; Rh(s) 1.23 0.51 0.08; Rh(s) -0.16 -1.86 0.12; Rh(s) -1.61 0.54 0.15; Rh(s) -2.99 -1.83 0.07; Rh(s) -1.53 -4.14 0.03; Rh(s) -4.31 -4.23 0.16; Rh(s) -2.98 -6.57 0.04; Rh(s) -0.19 -6.52 0.12"}}, "run_times": ["a search for a fragment's poses with the learned potential PET-MAD (70 atoms): 362 s on 16 vCPUs (AMD EPYC).", "a search for a step's saddles with the learned potential PET-MAD (70 atoms): 520 s on 16 vCPUs (Intel Xeon).", "rev-vdW-DF2 search for a saddle and its ends in our DFT code, with the learned potential PET-MAD choosing the steps, 2 runs (70 atoms): 510 to 1,519 s each on 16 vCPUs (AMD EPYC, Intel Xeon).", "rev-vdW-DF2 relaxation of a slab in our DFT code (64 atoms): 27 s on 16 vCPUs (AMD EPYC).", "rev-vdW-DF2 single point on a slab in our DFT code, with a search for lower electronic states, 3 runs (64 to 70 atoms): 21 to 287 s each on 16 vCPUs (AMD EPYC).", "r²SCAN+rVV10 single point on a slab in our DFT code, with a search for lower electronic states, 2 runs (64 to 70 atoms): 103 to 184 s each on 16 vCPUs (AMD EPYC).", "optB88-vdW single point on a slab in our DFT code, with a search for lower electronic states, 2 runs (64 to 70 atoms): 43 to 130 s each on 16 vCPUs (AMD EPYC, Intel Xeon).", "RPBE single point on a slab in our DFT code, with a search for lower electronic states, 2 runs (64 to 70 atoms): 26 to 111 s each on 16 vCPUs (AMD EPYC, Intel Xeon).", "searches for saddles and their ends with a learned potential, and not DFT (70 atoms): 13 s on one shared H100.", "rev-vdW-DF2 force constants of an adsorbate by finite differences in our DFT code (70 atoms): 1,940 s on 16 vCPUs (Intel Xeon)."]}